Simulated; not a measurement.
{"formula": "Sr2TlSi2", "space_group": "Cmmm", "property": "relaxed structure and formation energy", "method": {"name": "r²SCAN", "program": "our DFT code", "known_error": "On alloys and other crystals with few anions or none in our tests, it missed measured formation enthalpies by 0.05 eV per atom and volumes by 1.5% on average. Its competing phases and elements may have used any of our builds. Put on one zero, their energies agreed within 0.13 meV per atom in nine of ten, but about one magnetic run in fifty ended in another state."}, "notes": ["A learned potential took the relaxation's first steps, and DFT finished it. No distortion of lower symmetry was looked for, except any that an order of spins or orbitals brings, so the crystal may be unstable against one.", "The values with spin–orbit coupling rest on a further run, with no atom moved. All the others leave it out. In our tests on six compounds, our DFT code and VASP differed by 0.01 eV per atom on average in the coupling's effect on the formation energy.", "The hull is built from a list of measured and predicted phases of these elements, in the same method. Most of those were relaxed by a learned potential and then loosely by DFT, which in a few left the potential's cell as it was.", "Without spin–orbit coupling, which lowers free atoms of Tl, Pb, Bi and Po, the cohesive energy is too high.", "The states at the Fermi level are averaged over about 0.1 eV.", "The formation energy is relative to fcc Sr (ferromagnetic in r²SCAN, unlike the real metal; the moments lower that metal by about 8 meV per Sr atom), hcp Tl and diamond Si.", "Our list of phases has no other structure of this formula, so none was compared."], "structure": {"cell": {"a": 3.919, "b": 15.794, "c": 4.529}, "sites": [["Sr", "4i", 0, 0.1314, 0], ["Tl", "2c", 0.5, 0, 0.5], ["Si", "4j", 0, 0.2927, 0.5]], "relaxed_in": "r²SCAN", "before_relaxation": {"source": "a calculated one, made by putting other elements into a structure from the Materials Project or the Crystallography Open Database and relaxing it with the learned potential PET-OMat", "space_group": "Cmmm", "cell": {"a": 3.979, "b": 15.978, "c": 4.533}, "sites": [["Sr", "4i", 0, 0.1357, 0], ["Tl", "2c", 0.5, 0, 0.5], ["Si", "4j", 0, 0.2925, 0.5]]}}, "values": {"formation_energy_eV_per_atom": -0.465, "energy_above_hull_meV_per_atom": 15, "cohesive_energy_eV_per_atom": 3.47, "band_gap_eV": 0.0, "states_at_fermi_level_per_eV_per_atom": 0.4, "unenhanced_sommerfeld_coefficient_mJ_per_K2_per_mol_of_atoms": 0.94, "density_g_per_cm3": 5.16, "volume_Å3_per_atom": 28.03, "magnetic_order": "none", "formation_energy_with_spin_orbit_eV_per_atom": -0.477, "band_gap_with_spin_orbit_eV": 0.0, "states_at_fermi_level_with_spin_orbit_per_eV_per_atom": 0.41, "dimensions_of_bonding": 3, "is_polar": false, "nearest_neighbours_Å": {"Si–Si": 2.38, "Sr–Si": 3.23, "Tl–Si": 3.27}, "neighbours": {"Sr": "6 Si (4 at 3.23 and 2 at 3.41 Å), 4 Tl at 3.64 Å and 5 Sr (2 at 3.92, 1 at 4.15 and 2 at 4.23 Å)", "Tl": "2 Si at 3.27 Å (180° apart) and 8 Sr at 3.64 Å", "Si": "2 Si at 2.38 Å (111° apart), 6 Sr (4 at 3.23 and 2 at 3.41 Å) and 1 Tl at 3.27 Å"}, "shortest_distances_of_other_pairs_Å": {"Tl–Tl": 3.92}, "lowest_mixture_of_other_formulas": [{"formula": "SrSi", "space_group": "Cmcm", "share_of_atoms": 0.4, "formation_energy_eV_per_atom": -0.547, "structure_is_from": "the Materials Project"}, {"formula": "SrSi2", "space_group": "P4_132", "share_of_atoms": 0.3, "formation_energy_eV_per_atom": -0.424, "structure_is_from": "the Materials Project"}, {"formula": "SrTl2", "space_group": "P6_3/mmc", "share_of_atoms": 0.3, "formation_energy_eV_per_atom": -0.447, "structure_is_from": "the Materials Project"}], "energy_above_that_mixture_meV_per_atom": 15}, "notes_on_the_results": {"notes": ["The relaxed crystal is itself among the listed phases, one from Alexandria.", "No moments survive from a start with parallel spins."]}, "run_times": {"relaxation_and_ground_state": ["The learned potential PET-MAD, first guess at the structure, which DFT may not use (5 atoms): 13 s on 4 vCPUs (AMD EPYC).", "Our DFT code, r²SCAN single point, 4 runs (5 atoms): from 9 s (216 k-points, light settings) to 18 s (640 k-points) on 4 vCPUs (Intel Xeon), summing to 51 s.", "Our DFT code, r²SCAN relaxation (5 atoms, 280 k-points, 5 steps): 20 s on 4 vCPUs (Intel Xeon).", "Our DFT code, r²SCAN relaxation (5 atoms, 640 k-points, 6 steps): 19 s on 16 vCPUs (Intel Xeon).", "Our DFT code, r²SCAN single point with band energies (5 atoms, 336 k-points, bands at 302 k-points): 7 s on 16 vCPUs (Intel Xeon).", "Our DFT code, r²SCAN single point with density of states (5 atoms, 189 k-points, 1,512-point k-mesh for the density of states): 16 s on 4 vCPUs (Intel Xeon).", "Our DFT code, r²SCAN+SOC single point with density of states (5 atoms, 189 k-points, 1,512-point k-mesh for the density of states): 15 s on 16 vCPUs (Intel Xeon).", "Together these used 18 vCPU-minutes."]}}